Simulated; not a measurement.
{"material": "amorphous Zr₀.₆Al₀.₄O₁.₃₁N₀.₃₃ on GaN", "family": "amorphous insulators on GaN and silicon carbide", "design": {"channel": "GaN", "host": "Zr", "guest": "Al", "share": 0.4, "nitrogen": 0.2}, "what": "one periodic stack of amorphous Zr₀.₆Al₀.₄O₁.₃₁N₀.₃₃ and GaN(0001), with two interfaces", "formula": "Al18Ga120Zr27H18N136O66", "method": "Quenched from the melt with the learned potential PET-MAD, and partly relaxed in r²SCAN with the channel's inner planes held. The barriers use this stack's line-up, HSE06 edges for the channel, and dielectric-dependent PBE0 edges for the vibrating glass. The channel is two mirrored halves, whose backs are capped with hydrogen and face each other across a gap.", "check_against_measurements": {"summary": "Barriers for holes were compared with 18 photoemission values from three groups, mostly of simple oxides on GaN. A change of insulator within one group's values was 0.63 eV off, against 1.03 eV for predicting no change, but among the metal oxides alone it was hardly better than predicting no change. Barriers for electrons failed the same check (1.6 eV off, no better than no change), and oxynitrides, the interface's own dipole and the other properties are unchecked.", "properties": {"barrier for holes": {"bar": "missed, with an error in a change of 0.63 eV, where 0.5 was allowed and predicting no change gives 1.03", "least_change_taken_as_resolved": "0.65 eV"}}, "failed": {"barrier for electrons": "an error in a change of 1.63 eV, against a bar of 0.50 and 1.60 for predicting no change"}}, "known_limit": "Against 12 measured cases on GaN and SiC, ten of this method's conduction edges were within about 0.8 eV, as often high as low. MgO's was about 3 eV too low, and that of an oxide of Al and Ti 1.5 eV too high. So a change in the barrier for electrons between insulators was no better than predicting none.", "caveats": ["By our own rule, a cell is partly crystallised if its cations' strongest Bragg peak is over half a perfect crystal's. Glassy ones have 0.15 to 0.4 of it, and some lie between.", "The hybrid's gaps of these glasses can miss those of real films by about 2 eV either way. Silica's is 9.9 eV against a measured 8.9 (Afanas'ev and Stesmans, 2000), and MgO's barriers on GaN are 2.3 eV for holes and 0.1 for electrons, against a measured 1.2 and 2.8 (Supardan and colleagues, 2019)."], "against_photoemission": "This very pair wasn't compared. In the check's ZrO₂ on GaN, the insulator's conduction edge over the channel's valence edge is 0.32 eV below one group's measured value, and the barrier for holes is 0.75 eV above one group's measured value. Nitrogen moves the valence edge, and this design may miss by another amount.", "quench_ps": 13.8, "partly_crystallised": false, "strongest_bragg_peak_of_the_cations": 0.327, "barriers_ev": {"electrons": 1.415, "holes": 0.305}, "r2scan_gap_at_one_k_point_ev": 2.073, "largest_force_left_ev_angstrom": 0.079, "structure_from_learned_potential": {"lattice_angstrom": [[9.567, 5.524, 0.0], [-9.567, 5.524, 0.0], [0.0, 0.0, 45.983]], "sites_fractional": [["Ga", 0.0028, 0.5077, 0.6102], ["Ga", 0.1703, 0.8323, 0.6094], ["Ga", 0.0065, 0.9996, 0.6111], ["Ga", 0.1695, 0.3382, 0.6088], ["Ga", 0.3353, 0.6726, 0.6124], ["Ga", 0.3376, 0.1683, 0.6085], ["Ga", 0.5015, 0.5005, 0.6079], ["Ga", 0.6691, 0.8352, 0.6097], ["Ga", 0.5088, 0.0093, 0.6172], ["Ga", 0.6753, 0.3398, 0.6078], ["Ga", 0.8316, 0.6675, 0.609], ["Ga", 0.8401, 0.1723, 0.6068], ["N", 0.1707, 0.6693, 0.5953], ["N", 0.3403, 0.0019, 0.5978], ["N", 0.1693, 0.1695, 0.5964], ["N", 0.336, 0.5053, 0.5964], ["N", 0.5043, 0.842, 0.5988], ["N", 0.5035, 0.3343, 0.5957], ["N", 0.6656, 0.6689, 0.5952], ["N", 0.8392, 0.0009, 0.5965], ["N", 0.6692, 0.1675, 0.5966], ["N", 0.8385, 0.5064, 0.5945], ["N", 0.0023, 0.8332, 0.5964], ["N", 0.0055, 0.3409, 0.5953], ["Ga", 0.1673, 0.6666, 0.5536], ["Ga", 0.3353, 0.9996, 0.5545], ["Ga", 0.1666, 0.1668, 0.5536], ["Ga", 0.3336, 0.5017, 0.5537], ["Ga", 0.5001, 0.8351, 0.5553], ["Ga", 0.5005, 0.3333, 0.5531], ["Ga", 0.6668, 0.6672, 0.5531], ["Ga", 0.8342, 0.9992, 0.5537], ["Ga", 0.6653, 0.1649, 0.5539], ["Ga", 0.8346, 0.501, 0.553], ["Ga", 0.0006, 0.8331, 0.5538], ["Ga", 0.0011, 0.3351, 0.5531], ["N", 0.0, 0.5, 0.5398], ["N", 0.1667, 0.8333, 0.5398], ["N", 0.0, 0.0, 0.5398], ["N", 0.1667, 0.3333, 0.5398], ["N", 0.3333, 0.6667, 0.5398], ["N", 0.3333, 0.1667, 0.5398], ["N", 0.5, 0.5, 0.5398], ["N", 0.6667, 0.8333, 0.5398], ["N", 0.5, 0.0, 0.5398], ["N", 0.6667, 0.3333, 0.5398], ["N", 0.8333, 0.6667, 0.5398], ["N", 0.8333, 0.1667, 0.5398], ["Ga", 0.0, 0.5, 0.4972], ["Ga", 0.1667, 0.8333, 0.4972], ["Ga", 0.0, 0.0, 0.4972], ["Ga", 0.1667, 0.3333, 0.4972], ["Ga", 0.3333, 0.6667, 0.4972], ["Ga", 0.3333, 0.1667, 0.4972], ["Ga", 0.5, 0.5, 0.4972], ["Ga", 0.6667, 0.8333, 0.4972], ["Ga", 0.5, 0.0, 0.4972], ["Ga", 0.6667, 0.3333, 0.4972], ["Ga", 0.8333, 0.6667, 0.4972], ["Ga", 0.8333, 0.1667, 0.4972], ["N", 0.1667, 0.6667, 0.4833], ["N", 0.3333, 1.0, 0.4833], ["N", 0.1667, 0.1667, 0.4833], ["N", 0.3333, 0.5, 0.4833], ["N", 0.5, 0.8333, 0.4833], ["N", 0.5, 0.3333, 0.4833], ["N", 0.6667, 0.6667, 0.4833], ["N", 0.8333, 1.0, 0.4833], ["N", 0.6667, 0.1667, 0.4833], ["N", 0.8333, 0.5, 0.4833], ["N", 0.0, 0.8333, 0.4833], ["N", 1.0, 0.3333, 0.4833], ["Ga", 0.1667, 0.6667, 0.4407], ["Ga", 0.3333, 1.0, 0.4407], ["Ga", 0.1667, 0.1667, 0.4407], ["Ga", 0.3333, 0.5, 0.4407], ["Ga", 0.5, 0.8333, 0.4407], ["Ga", 0.5, 0.3333, 0.4407], ["Ga", 0.6667, 0.6667, 0.4407], ["Ga", 0.8333, 1.0, 0.4407], ["Ga", 0.6667, 0.1667, 0.4407], ["Ga", 0.8333, 0.5, 0.4407], ["Ga", 0.0, 0.8333, 0.4407], ["Ga", 1.0, 0.3333, 0.4407], ["N", 0.0, 0.5, 0.4268], ["N", 0.1667, 0.8333, 0.4268], ["N", 0.0, 0.0, 0.4268], ["N", 0.1667, 0.3333, 0.4268], ["N", 0.3333, 0.6667, 0.4268], ["N", 0.3333, 0.1667, 0.4268], ["N", 0.5, 0.5, 0.4268], ["N", 0.6667, 0.8333, 0.4268], ["N", 0.5, 0.0, 0.4268], ["N", 0.6667, 0.3333, 0.4268], ["N", 0.8333, 0.6667, 0.4268], ["N", 0.8333, 0.1667, 0.4268], ["Ga", 0.0, 0.5, 0.3842], ["Ga", 0.1667, 0.8333, 0.3842], ["Ga", 0.0, 0.0, 0.3842], ["Ga", 0.1667, 0.3333, 0.3842], ["Ga", 0.3333, 0.6667, 0.3842], ["Ga", 0.3333, 0.1667, 0.3842], ["Ga", 0.5, 0.5, 0.3842], ["Ga", 0.6667, 0.8333, 0.3842], ["Ga", 0.5, 0.0, 0.3842], ["Ga", 0.6667, 0.3333, 0.3842], ["Ga", 0.8333, 0.6667, 0.3842], ["Ga", 0.8333, 0.1667, 0.3842], ["N", 0.1667, 0.6667, 0.3703], ["N", 0.3333, 1.0, 0.3703], ["N", 0.1667, 0.1667, 0.3703], ["N", 0.3333, 0.5, 0.3703], ["N", 0.5, 0.8333, 0.3703], ["N", 0.5, 0.3333, 0.3703], ["N", 0.6667, 0.6667, 0.3703], ["N", 0.8333, 1.0, 0.3703], ["N", 0.6667, 0.1667, 0.3703], ["N", 0.8333, 0.5, 0.3703], ["N", 0.0, 0.8333, 0.3703], ["N", 1.0, 0.3333, 0.3703], ["H", 0.3333, 1.0, 0.3481], ["H", 0.1667, 0.1667, 0.3481], ["H", 0.3333, 0.5, 0.3481], ["H", 0.5, 0.8333, 0.3481], ["H", 0.6667, 0.6667, 0.3481], ["H", 0.6667, 0.1667, 0.3481], ["H", 0.8333, 0.5, 0.3481], ["H", 0.0, 0.8333, 0.3481], ["H", 1.0, 0.3333, 0.3481], ["Ga", 0.0012, 0.5006, 0.9982], ["Ga", 0.1621, 0.8361, 0.9998], ["Ga", 0.9951, 0.9963, 0.0003], ["Ga", 0.166, 0.3327, 0.0071], ["Ga", 0.3386, 0.6704, 0.0004], ["Ga", 0.3326, 0.1646, 0.0003], ["Ga", 0.507, 0.5009, 0.9986], ["Ga", 0.6675, 0.8333, 0.9987], ["Ga", 0.5033, 0.004, 0.002], ["Ga", 0.6705, 0.3346, 0.0011], ["Ga", 0.8318, 0.6643, 0.9992], ["Ga", 0.8331, 0.1622, 0.9969], ["N", 0.1681, 0.6678, 0.0127], ["N", 0.3318, 0.9995, 0.0148], ["N", 0.1656, 0.1648, 0.014], ["N", 0.3367, 0.5002, 0.0127], ["N", 0.5033, 0.836, 0.0145], ["N", 0.4993, 0.332, 0.0136], ["N", 0.6675, 0.6671, 0.014], ["N", 0.832, 0.9991, 0.0138], ["N", 0.6723, 0.1689, 0.0141], ["N", 0.8368, 0.5002, 0.0142], ["N", 0.9959, 0.8316, 0.0144], ["N", 0.9992, 0.3332, 0.0135], ["Ga", 0.1665, 0.6668, 0.0557], ["Ga", 0.3331, 0.9995, 0.0568], ["Ga", 0.1664, 0.1644, 0.0573], ["Ga", 0.3358, 0.5018, 0.0569], ["Ga", 0.5014, 0.834, 0.0566], ["Ga", 0.5001, 0.3335, 0.0562], ["Ga", 0.6676, 0.6675, 0.0561], ["Ga", 0.8327, 0.9998, 0.056], ["Ga", 0.6681, 0.1672, 0.0564], ["Ga", 0.834, 0.5004, 0.0563], ["Ga", 0.9991, 0.8323, 0.0565], ["Ga", 0.9974, 0.3332, 0.0567], ["N", 0.0, 0.5, 0.0704], ["N", 0.1667, 0.8333, 0.0704], ["N", 0.0, 0.0, 0.0704], ["N", 0.1667, 0.3333, 0.0704], ["N", 0.3333, 0.6667, 0.0704], ["N", 0.3333, 0.1667, 0.0704], ["N", 0.5, 0.5, 0.0704], ["N", 0.6667, 0.8333, 0.0704], ["N", 0.5, 0.0, 0.0704], ["N", 0.6667, 0.3333, 0.0704], ["N", 0.8333, 0.6667, 0.0704], ["N", 0.8333, 0.1667, 0.0704], ["Ga", 0.0, 0.5, 0.113], ["Ga", 0.1667, 0.8333, 0.113], ["Ga", 0.0, 0.0, 0.113], ["Ga", 0.1667, 0.3333, 0.113], ["Ga", 0.3333, 0.6667, 0.113], ["Ga", 0.3333, 0.1667, 0.113], ["Ga", 0.5, 0.5, 0.113], ["Ga", 0.6667, 0.8333, 0.113], ["Ga", 0.5, 0.0, 0.113], ["Ga", 0.6667, 0.3333, 0.113], ["Ga", 0.8333, 0.6667, 0.113], ["Ga", 0.8333, 0.1667, 0.113], ["N", 0.1667, 0.6667, 0.1269], ["N", 0.3333, 1.0, 0.1269], ["N", 0.1667, 0.1667, 0.1269], ["N", 0.3333, 0.5, 0.1269], ["N", 0.5, 0.8333, 0.1269], ["N", 0.5, 0.3333, 0.1269], ["N", 0.6667, 0.6667, 0.1269], ["N", 0.8333, 1.0, 0.1269], ["N", 0.6667, 0.1667, 0.1269], ["N", 0.8333, 0.5, 0.1269], ["N", 0.0, 0.8333, 0.1269], ["N", 1.0, 0.3333, 0.1269], ["Ga", 0.1667, 0.6667, 0.1694], ["Ga", 0.3333, 1.0, 0.1694], ["Ga", 0.1667, 0.1667, 0.1694], ["Ga", 0.3333, 0.5, 0.1694], ["Ga", 0.5, 0.8333, 0.1694], ["Ga", 0.5, 0.3333, 0.1694], ["Ga", 0.6667, 0.6667, 0.1694], ["Ga", 0.8333, 1.0, 0.1694], ["Ga", 0.6667, 0.1667, 0.1694], ["Ga", 0.8333, 0.5, 0.1694], ["Ga", 0.0, 0.8333, 0.1694], ["Ga", 1.0, 0.3333, 0.1694], ["N", 0.0, 0.5, 0.1834], ["N", 0.1667, 0.8333, 0.1834], ["N", 0.0, 0.0, 0.1834], ["N", 0.1667, 0.3333, 0.1834], ["N", 0.3333, 0.6667, 0.1834], ["N", 0.3333, 0.1667, 0.1834], ["N", 0.5, 0.5, 0.1834], ["N", 0.6667, 0.8333, 0.1834], ["N", 0.5, 0.0, 0.1834], ["N", 0.6667, 0.3333, 0.1834], ["N", 0.8333, 0.6667, 0.1834], ["N", 0.8333, 0.1667, 0.1834], ["Ga", 0.0, 0.5, 0.2259], ["Ga", 0.1667, 0.8333, 0.2259], ["Ga", 0.0, 0.0, 0.2259], ["Ga", 0.1667, 0.3333, 0.2259], ["Ga", 0.3333, 0.6667, 0.2259], ["Ga", 0.3333, 0.1667, 0.2259], ["Ga", 0.5, 0.5, 0.2259], ["Ga", 0.6667, 0.8333, 0.2259], ["Ga", 0.5, 0.0, 0.2259], ["Ga", 0.6667, 0.3333, 0.2259], ["Ga", 0.8333, 0.6667, 0.2259], ["Ga", 0.8333, 0.1667, 0.2259], ["N", 0.1667, 0.6667, 0.2398], ["N", 0.3333, 1.0, 0.2398], ["N", 0.1667, 0.1667, 0.2398], ["N", 0.3333, 0.5, 0.2398], ["N", 0.5, 0.8333, 0.2398], ["N", 0.5, 0.3333, 0.2398], ["N", 0.6667, 0.6667, 0.2398], ["N", 0.8333, 1.0, 0.2398], ["N", 0.6667, 0.1667, 0.2398], ["N", 0.8333, 0.5, 0.2398], ["N", 0.0, 0.8333, 0.2398], ["N", 1.0, 0.3333, 0.2398], ["H", 0.3333, 1.0, 0.262], ["H", 0.1667, 0.1667, 0.262], ["H", 0.3333, 0.5, 0.262], ["H", 0.5, 0.8333, 0.262], ["H", 0.6667, 0.6667, 0.262], ["H", 0.6667, 0.1667, 0.262], ["H", 0.8333, 0.5, 0.262], ["H", 0.0, 0.8333, 0.262], ["H", 1.0, 0.3333, 0.262], ["Zr", 0.8546, 0.1862, 0.8275], ["O", 0.4814, 0.7774, 0.897], ["O", 0.3922, 0.3073, 0.8076], ["Al", 0.2817, 0.8849, 0.8829], ["O", 0.6917, 0.8345, 0.6508], ["O", 0.0163, 0.2586, 0.7495], ["O", 0.5178, 0.7533, 0.6982], ["O", 0.7248, 0.9975, 0.7014], ["O", 0.1598, 0.4825, 0.8717], ["Zr", 0.0171, 0.3695, 0.6728], ["O", 0.8325, 0.3378, 0.8519], ["O", 0.3971, 0.5386, 0.7611], ["Zr", 0.9822, 0.7337, 0.8011], ["Zr", 0.4587, 0.6818, 0.799], ["Zr", 0.1072, 0.6806, 0.7303], ["Zr", 0.3124, 0.9128, 0.8225], ["O", 0.5344, 0.3551, 0.9139], ["N", 0.0095, 0.5221, 0.6512], ["N", 0.2824, 0.5098, 0.8151], ["Al", 0.6796, 0.4971, 0.9384], ["Al", 0.8979, 0.9785, 0.7808], ["Zr", 0.1513, 0.4121, 0.777], ["Zr", 0.3225, 0.329, 0.6734], ["O", 0.7214, 0.6033, 0.8581], ["O", 0.6122, 0.3481, 0.8587], ["O", 0.6633, 0.3395, 0.9607], ["Zr", 0.3572, 0.632, 0.7242], ["O", 0.1775, 0.9307, 0.8627], ["O", 0.1775, 0.8298, 0.6505], ["O", 0.5364, 0.5195, 0.9589], ["O", 0.6542, 0.6133, 0.9087], ["O", 0.7199, 0.6182, 0.7017], ["N", 0.2877, 0.8018, 0.7071], ["Al", 0.6316, 0.8778, 0.8719], ["O", 0.0076, 0.0049, 0.9601], ["O", 0.0111, 0.7298, 0.7598], ["N", 0.7544, 0.4748, 0.8029], ["Zr", 0.3245, 0.8419, 0.9434], ["O", 0.166, 0.2389, 0.8505], ["Al", 0.1795, 0.6815, 0.6695], ["O", 0.956, 0.7956, 0.9076], ["N", 0.1349, 0.961, 0.8103], ["O", 0.3227, 0.6823, 0.6515], ["N", 0.1532, 0.8493, 0.9586], ["N", 0.8523, 0.167, 0.9566], ["O", 0.7956, 0.3439, 0.7492], ["O", 0.1742, 0.3418, 0.651], ["Al", 0.7227, 0.7236, 0.8292], ["O", 0.2541, 0.273, 0.7538], ["Zr", 0.5528, 0.9985, 0.7735], ["Al", 0.5754, 0.4312, 0.7943], ["Al", 0.5696, 0.4584, 0.8805], ["N", 0.1214, 0.1226, 0.9105], ["O", 0.6153, 0.3343, 0.698], ["N", 0.9918, 0.3976, 0.8024], ["O", 0.1687, 0.7242, 0.8058], ["O", 0.4362, 0.0164, 0.8597], ["Zr", 0.5992, 0.6467, 0.6766], ["O", 0.3727, 0.6988, 0.9607], ["O", 0.9978, 0.4936, 0.9577], ["N", 0.5836, 0.0979, 0.7307], ["Zr", 0.4974, 0.183, 0.9359], ["Zr", 0.6302, 0.1745, 0.8691], ["O", 0.3181, 0.1545, 0.9597], ["O", 0.3251, 0.1636, 0.6501], ["Al", 0.8066, 0.7542, 0.8874], ["O", 0.5978, 0.7672, 0.8409], ["O", 0.4848, 0.4797, 0.6487], ["Al", 0.7824, 0.4734, 0.8431], ["Zr", 0.1798, 0.9931, 0.6717], ["Al", 0.0998, 0.1662, 0.7308], ["Zr", 0.5073, 0.938, 0.6971], ["O", 0.8243, 0.2939, 0.6923], ["N", 0.4068, 0.4749, 0.7055], ["O", 0.541, 0.3673, 0.7557], ["O", 0.493, 0.023, 0.9622], ["O", 0.6634, 0.1867, 0.9119], ["N", 0.7199, 0.057, 0.8575], ["Zr", 0.8108, 0.5272, 0.677], ["Zr", 0.1959, 0.3283, 0.8938], ["O", 0.8364, 0.8071, 0.7971], ["O", 0.8776, 0.1799, 0.6466], ["O", 0.405, 0.4267, 0.868], ["O", 0.6635, 0.8245, 0.9589], ["O", 0.7065, 0.3566, 0.6469], ["Zr", 0.9139, 0.0611, 0.9267], ["Zr", 0.5267, 0.6741, 0.9333], ["O", 0.4709, 0.7948, 0.7575], ["O", 0.9857, 0.1637, 0.7009], ["O", 0.999, 0.6631, 0.6953], ["O", 0.2158, 0.1494, 0.7025], ["Al", 0.6253, 0.2869, 0.7342], ["N", 0.3915, 0.0439, 0.784], ["Zr", 0.2581, 0.1148, 0.7822], ["O", 0.9814, 0.2622, 0.9064], ["Al", 0.8179, 0.3649, 0.7873], ["O", 0.77, 0.0164, 0.7644], ["O", 0.4699, 0.8704, 0.8098], ["O", 0.1562, 0.5273, 0.6997], ["Al", 0.2904, 0.6417, 0.8904], ["O", 0.1822, 0.576, 0.7544], ["O", 0.9624, 0.616, 0.8404], ["Al", 0.1605, 0.0248, 0.9404], ["Zr", 0.1114, 0.5571, 0.8357], ["O", 0.3197, 0.5182, 0.9146], ["O", 0.8255, 0.4886, 0.9159], ["O", 0.8774, 0.8523, 0.8529], ["Al", 0.6512, 0.2271, 0.6734], ["O", 0.7104, 0.1802, 0.7988], ["N", 0.5339, 0.0478, 0.6594], ["O", 0.7611, 0.8892, 0.8992], ["O", 0.0439, 0.0266, 0.7568], ["Al", 0.3232, 0.3814, 0.8338], ["Zr", 0.0696, 0.017, 0.8485], ["Zr", 0.8675, 0.3252, 0.9309], ["O", 0.9589, 0.086, 0.813], ["Al", 0.4174, 0.4113, 0.7414], ["O", 0.347, 0.007, 0.9141], ["Zr", 0.8177, 0.162, 0.7299], ["Zr", 0.8559, 0.0171, 0.6685], ["N", 0.0174, 0.9862, 0.6532], ["Zr", 0.9969, 0.6718, 0.9303], ["O", 0.782, 0.6396, 0.6478], ["O", 0.2783, 0.7459, 0.8573], ["O", 0.5827, 0.5909, 0.8046], ["O", 0.827, 0.6357, 0.9598], ["N", 0.1989, 0.7249, 0.9099]]}, "structure_after_r2scan": {"lattice_angstrom": [[9.567, 5.524, 0.0], [-9.567, 5.524, 0.0], [0.0, 0.0, 45.983]], "sites_fractional": [["Ga", 0.0005, 0.5042, 0.6106], ["Ga", 0.1679, 0.8291, 0.6096], ["Ga", 0.0036, 0.9963, 0.6113], ["Ga", 0.1673, 0.3349, 0.6093], ["Ga", 0.3325, 0.6696, 0.6123], ["Ga", 0.3351, 0.1646, 0.6089], ["Ga", 0.4991, 0.4972, 0.6081], ["Ga", 0.6665, 0.8313, 0.6099], ["Ga", 0.5064, 0.0058, 0.6173], ["Ga", 0.6729, 0.3362, 0.608], ["Ga", 0.8292, 0.6637, 0.6092], ["Ga", 0.8377, 0.1693, 0.607], ["N", 0.1681, 0.6665, 0.5953], ["N", 0.338, 0.9989, 0.5977], ["N", 0.1677, 0.1668, 0.5965], ["N", 0.3338, 0.5022, 0.5965], ["N", 0.5022, 0.8386, 0.5986], ["N", 0.5012, 0.3312, 0.5959], ["N", 0.6634, 0.6654, 0.5953], ["N", 0.8364, 0.9979, 0.5965], ["N", 0.6673, 0.1647, 0.5965], ["N", 0.8358, 0.5027, 0.5946], ["N", 0.0001, 0.83, 0.5964], ["N", 0.0038, 0.3376, 0.5954], ["Ga", 0.1669, 0.6664, 0.5537], ["Ga", 0.3351, 0.9994, 0.5547], ["Ga", 0.1663, 0.1665, 0.5538], ["Ga", 0.3331, 0.5012, 0.554], ["Ga", 0.4998, 0.8349, 0.5554], ["Ga", 0.5002, 0.333, 0.5533], ["Ga", 0.6664, 0.6669, 0.5532], ["Ga", 0.8339, 0.999, 0.5538], ["Ga", 0.6651, 0.1649, 0.5541], ["Ga", 0.8345, 0.5008, 0.5531], ["Ga", 0.0002, 0.8328, 0.5539], ["Ga", 0.0011, 0.335, 0.5533], ["N", 0.0, 0.5, 0.5398], ["N", 0.1667, 0.8333, 0.5398], ["N", 0.0, 0.0, 0.5398], ["N", 0.1667, 0.3333, 0.5398], ["N", 0.3333, 0.6667, 0.5398], ["N", 0.3333, 0.1667, 0.5398], ["N", 0.5, 0.5, 0.5398], ["N", 0.6667, 0.8333, 0.5398], ["N", 0.5, 0.0, 0.5398], ["N", 0.6667, 0.3333, 0.5398], ["N", 0.8333, 0.6667, 0.5398], ["N", 0.8333, 0.1667, 0.5398], ["Ga", 0.0, 0.5, 0.4972], ["Ga", 0.1667, 0.8333, 0.4972], ["Ga", 0.0, 0.0, 0.4972], ["Ga", 0.1667, 0.3333, 0.4972], ["Ga", 0.3333, 0.6667, 0.4972], ["Ga", 0.3333, 0.1667, 0.4972], ["Ga", 0.5, 0.5, 0.4972], ["Ga", 0.6667, 0.8333, 0.4972], ["Ga", 0.5, 0.0, 0.4972], ["Ga", 0.6667, 0.3333, 0.4972], ["Ga", 0.8333, 0.6667, 0.4972], ["Ga", 0.8333, 0.1667, 0.4972], ["N", 0.1667, 0.6667, 0.4833], ["N", 0.3333, 1.0, 0.4833], ["N", 0.1667, 0.1667, 0.4833], ["N", 0.3333, 0.5, 0.4833], ["N", 0.5, 0.8333, 0.4833], ["N", 0.5, 0.3333, 0.4833], ["N", 0.6667, 0.6667, 0.4833], ["N", 0.8333, 1.0, 0.4833], ["N", 0.6667, 0.1667, 0.4833], ["N", 0.8333, 0.5, 0.4833], ["N", 0.0, 0.8333, 0.4833], ["N", 1.0, 0.3333, 0.4833], ["Ga", 0.1667, 0.6667, 0.4407], ["Ga", 0.3333, 1.0, 0.4407], ["Ga", 0.1667, 0.1667, 0.4407], ["Ga", 0.3333, 0.5, 0.4407], ["Ga", 0.5, 0.8333, 0.4407], ["Ga", 0.5, 0.3333, 0.4407], ["Ga", 0.6667, 0.6667, 0.4407], ["Ga", 0.8333, 1.0, 0.4407], ["Ga", 0.6667, 0.1667, 0.4407], ["Ga", 0.8333, 0.5, 0.4407], ["Ga", 0.0, 0.8333, 0.4407], ["Ga", 1.0, 0.3333, 0.4407], ["N", 0.0, 0.5, 0.4268], ["N", 0.1667, 0.8333, 0.4268], ["N", 0.0, 0.0, 0.4268], ["N", 0.1667, 0.3333, 0.4268], ["N", 0.3333, 0.6667, 0.4268], ["N", 0.3333, 0.1667, 0.4268], ["N", 0.5, 0.5, 0.4268], ["N", 0.6667, 0.8333, 0.4268], ["N", 0.5, 0.0, 0.4268], ["N", 0.6667, 0.3333, 0.4268], ["N", 0.8333, 0.6667, 0.4268], ["N", 0.8333, 0.1667, 0.4268], ["Ga", 0.0, 0.5, 0.3842], ["Ga", 0.1667, 0.8333, 0.3842], ["Ga", 0.0, 0.0, 0.3842], ["Ga", 0.1667, 0.3333, 0.3842], ["Ga", 0.3333, 0.6667, 0.3842], ["Ga", 0.3333, 0.1667, 0.3842], ["Ga", 0.5, 0.5, 0.3842], ["Ga", 0.6667, 0.8333, 0.3842], ["Ga", 0.5, 0.0, 0.3842], ["Ga", 0.6667, 0.3333, 0.3842], ["Ga", 0.8333, 0.6667, 0.3842], ["Ga", 0.8333, 0.1667, 0.3842], ["N", 0.1667, 0.6667, 0.3703], ["N", 0.3333, 1.0, 0.3703], ["N", 0.1667, 0.1667, 0.3703], ["N", 0.3333, 0.5, 0.3703], ["N", 0.5, 0.8333, 0.3703], ["N", 0.5, 0.3333, 0.3703], ["N", 0.6667, 0.6667, 0.3703], ["N", 0.8333, 1.0, 0.3703], ["N", 0.6667, 0.1667, 0.3703], ["N", 0.8333, 0.5, 0.3703], ["N", 0.0, 0.8333, 0.3703], ["N", 1.0, 0.3333, 0.3703], ["H", 0.3333, 1.0, 0.3481], ["H", 0.1667, 0.1667, 0.3481], ["H", 0.3333, 0.5, 0.3481], ["H", 0.5, 0.8333, 0.3481], ["H", 0.6667, 0.6667, 0.3481], ["H", 0.6667, 0.1667, 0.3481], ["H", 0.8333, 0.5, 0.3481], ["H", 0.0, 0.8333, 0.3481], ["H", 1.0, 0.3333, 0.3481], ["Ga", 0.9987, 0.4997, 0.9979], ["Ga", 0.16, 0.8365, 0.9993], ["Ga", 0.9911, 0.9952, 0.0011], ["Ga", 0.1643, 0.3326, 0.0065], ["Ga", 0.3363, 0.6703, 0.0002], ["Ga", 0.3305, 0.164, 0.0003], ["Ga", 0.5046, 0.5007, 0.9986], ["Ga", 0.6649, 0.8325, 0.9985], ["Ga", 0.5006, 0.0033, 0.002], ["Ga", 0.6682, 0.3341, 0.0009], ["Ga", 0.8295, 0.6635, 0.999], ["Ga", 0.8305, 0.162, 0.9971], ["N", 0.166, 0.6678, 0.0125], ["N", 0.3296, 0.9993, 0.015], ["N", 0.1634, 0.1645, 0.014], ["N", 0.335, 0.5005, 0.0128], ["N", 0.5013, 0.8356, 0.0145], ["N", 0.4974, 0.3318, 0.0135], ["N", 0.6657, 0.6669, 0.014], ["N", 0.8286, 0.9984, 0.0141], ["N", 0.6695, 0.1686, 0.0141], ["N", 0.8346, 0.4997, 0.0141], ["N", 0.9938, 0.8307, 0.0144], ["N", 0.9977, 0.3333, 0.0135], ["Ga", 0.1661, 0.6669, 0.0555], ["Ga", 0.3326, 0.9994, 0.0567], ["Ga", 0.1664, 0.1648, 0.0571], ["Ga", 0.3357, 0.5019, 0.0567], ["Ga", 0.5013, 0.8342, 0.0564], ["Ga", 0.5, 0.3334, 0.0561], ["Ga", 0.6675, 0.6676, 0.0559], ["Ga", 0.8318, 0.9996, 0.0561], ["Ga", 0.6676, 0.1672, 0.0563], ["Ga", 0.8338, 0.5005, 0.0561], ["Ga", 0.9988, 0.8321, 0.0564], ["Ga", 0.9972, 0.3334, 0.0565], ["N", 0.0, 0.5, 0.0704], ["N", 0.1667, 0.8333, 0.0704], ["N", 0.0, 0.0, 0.0704], ["N", 0.1667, 0.3333, 0.0704], ["N", 0.3333, 0.6667, 0.0704], ["N", 0.3333, 0.1667, 0.0704], ["N", 0.5, 0.5, 0.0704], ["N", 0.6667, 0.8333, 0.0704], ["N", 0.5, 0.0, 0.0704], ["N", 0.6667, 0.3333, 0.0704], ["N", 0.8333, 0.6667, 0.0704], ["N", 0.8333, 0.1667, 0.0704], ["Ga", 0.0, 0.5, 0.113], ["Ga", 0.1667, 0.8333, 0.113], ["Ga", 0.0, 0.0, 0.113], ["Ga", 0.1667, 0.3333, 0.113], ["Ga", 0.3333, 0.6667, 0.113], ["Ga", 0.3333, 0.1667, 0.113], ["Ga", 0.5, 0.5, 0.113], ["Ga", 0.6667, 0.8333, 0.113], ["Ga", 0.5, 0.0, 0.113], ["Ga", 0.6667, 0.3333, 0.113], ["Ga", 0.8333, 0.6667, 0.113], ["Ga", 0.8333, 0.1667, 0.113], ["N", 0.1667, 0.6667, 0.1269], ["N", 0.3333, 1.0, 0.1269], ["N", 0.1667, 0.1667, 0.1269], ["N", 0.3333, 0.5, 0.1269], ["N", 0.5, 0.8333, 0.1269], ["N", 0.5, 0.3333, 0.1269], ["N", 0.6667, 0.6667, 0.1269], ["N", 0.8333, 1.0, 0.1269], ["N", 0.6667, 0.1667, 0.1269], ["N", 0.8333, 0.5, 0.1269], ["N", 0.0, 0.8333, 0.1269], ["N", 1.0, 0.3333, 0.1269], ["Ga", 0.1667, 0.6667, 0.1694], ["Ga", 0.3333, 1.0, 0.1694], ["Ga", 0.1667, 0.1667, 0.1694], ["Ga", 0.3333, 0.5, 0.1694], ["Ga", 0.5, 0.8333, 0.1694], ["Ga", 0.5, 0.3333, 0.1694], ["Ga", 0.6667, 0.6667, 0.1694], ["Ga", 0.8333, 1.0, 0.1694], ["Ga", 0.6667, 0.1667, 0.1694], ["Ga", 0.8333, 0.5, 0.1694], ["Ga", 0.0, 0.8333, 0.1694], ["Ga", 1.0, 0.3333, 0.1694], ["N", 0.0, 0.5, 0.1834], ["N", 0.1667, 0.8333, 0.1834], ["N", 0.0, 0.0, 0.1834], ["N", 0.1667, 0.3333, 0.1834], ["N", 0.3333, 0.6667, 0.1834], ["N", 0.3333, 0.1667, 0.1834], ["N", 0.5, 0.5, 0.1834], ["N", 0.6667, 0.8333, 0.1834], ["N", 0.5, 0.0, 0.1834], ["N", 0.6667, 0.3333, 0.1834], ["N", 0.8333, 0.6667, 0.1834], ["N", 0.8333, 0.1667, 0.1834], ["Ga", 0.0, 0.5, 0.2259], ["Ga", 0.1667, 0.8333, 0.2259], ["Ga", 0.0, 0.0, 0.2259], ["Ga", 0.1667, 0.3333, 0.2259], ["Ga", 0.3333, 0.6667, 0.2259], ["Ga", 0.3333, 0.1667, 0.2259], ["Ga", 0.5, 0.5, 0.2259], ["Ga", 0.6667, 0.8333, 0.2259], ["Ga", 0.5, 0.0, 0.2259], ["Ga", 0.6667, 0.3333, 0.2259], ["Ga", 0.8333, 0.6667, 0.2259], ["Ga", 0.8333, 0.1667, 0.2259], ["N", 0.1667, 0.6667, 0.2398], ["N", 0.3333, 1.0, 0.2398], ["N", 0.1667, 0.1667, 0.2398], ["N", 0.3333, 0.5, 0.2398], ["N", 0.5, 0.8333, 0.2398], ["N", 0.5, 0.3333, 0.2398], ["N", 0.6667, 0.6667, 0.2398], ["N", 0.8333, 1.0, 0.2398], ["N", 0.6667, 0.1667, 0.2398], ["N", 0.8333, 0.5, 0.2398], ["N", 0.0, 0.8333, 0.2398], ["N", 1.0, 0.3333, 0.2398], ["H", 0.3333, 1.0, 0.262], ["H", 0.1667, 0.1667, 0.262], ["H", 0.3333, 0.5, 0.262], ["H", 0.5, 0.8333, 0.262], ["H", 0.6667, 0.6667, 0.262], ["H", 0.6667, 0.1667, 0.262], ["H", 0.8333, 0.5, 0.262], ["H", 0.0, 0.8333, 0.262], ["H", 1.0, 0.3333, 0.262], ["Zr", 0.8425, 0.1745, 0.8274], ["O", 0.4709, 0.7704, 0.8971], ["O", 0.3827, 0.2977, 0.808], ["Al", 0.2762, 0.8779, 0.8821], ["O", 0.6871, 0.8289, 0.6507], ["O", 0.0082, 0.2502, 0.7495], ["O", 0.5108, 0.7453, 0.6982], ["O", 0.7193, 0.9903, 0.7014], ["O", 0.1475, 0.4732, 0.8725], ["Zr", 0.0149, 0.3657, 0.6737], ["O", 0.8167, 0.3242, 0.8515], ["O", 0.3923, 0.5298, 0.7615], ["Zr", 0.9659, 0.7146, 0.8006], ["Zr", 0.4498, 0.671, 0.7995], ["Zr", 0.1024, 0.6709, 0.7303], ["Zr", 0.2983, 0.9009, 0.8219], ["O", 0.5277, 0.3504, 0.9142], ["N", 0.0061, 0.5167, 0.6513], ["N", 0.272, 0.4994, 0.8156], ["Al", 0.6731, 0.4933, 0.9384], ["Al", 0.8899, 0.9681, 0.7806], ["Zr", 0.1415, 0.4015, 0.7774], ["Zr", 0.319, 0.323, 0.6736], ["O", 0.7128, 0.5956, 0.8584], ["O", 0.6005, 0.3399, 0.8588], ["O", 0.6586, 0.3364, 0.9606], ["Zr", 0.3551, 0.6254, 0.7253], ["O", 0.1686, 0.923, 0.8629], ["O", 0.1737, 0.8268, 0.6505], ["O", 0.53, 0.5163, 0.9589], ["O", 0.6457, 0.6073, 0.9087], ["O", 0.7155, 0.613, 0.7015], ["N", 0.2821, 0.797, 0.707], ["Al", 0.6202, 0.8697, 0.8719], ["O", 0.9952, 0.9974, 0.9612], ["O", 0.9948, 0.7075, 0.7596], ["N", 0.7468, 0.4676, 0.8029], ["Zr", 0.3198, 0.8386, 0.9426], ["O", 0.1568, 0.228, 0.8513], ["Al", 0.1752, 0.6776, 0.6696], ["O", 0.9462, 0.7904, 0.9077], ["N", 0.1252, 0.9507, 0.8097], ["O", 0.3182, 0.6798, 0.6512], ["N", 0.1499, 0.8499, 0.958], ["N", 0.8471, 0.165, 0.957], ["O", 0.7881, 0.3351, 0.7491], ["O", 0.1707, 0.3368, 0.6511], ["Al", 0.7137, 0.7155, 0.8295], ["O", 0.245, 0.2651, 0.7541], ["Zr", 0.5405, 0.9875, 0.7735], ["Al", 0.5658, 0.4214, 0.7949], ["Al", 0.5605, 0.4515, 0.8808], ["N", 0.1123, 0.1189, 0.9126], ["O", 0.6098, 0.3267, 0.6983], ["N", 0.982, 0.3874, 0.8026], ["O", 0.155, 0.712, 0.8058], ["O", 0.4269, 0.0071, 0.8577], ["Zr", 0.5939, 0.6413, 0.6768], ["O", 0.3676, 0.6967, 0.9604], ["O", 0.9914, 0.491, 0.9576], ["N", 0.5777, 0.0902, 0.7303], ["Zr", 0.4916, 0.178, 0.936], ["Zr", 0.6181, 0.1653, 0.8692], ["O", 0.3118, 0.1494, 0.9598], ["O", 0.3199, 0.1562, 0.6502], ["Al", 0.7974, 0.7485, 0.8875], ["O", 0.5877, 0.7588, 0.8409], ["O", 0.4789, 0.4752, 0.6487], ["Al", 0.7717, 0.4633, 0.8435], ["Zr", 0.1721, 0.9872, 0.6722], ["Al", 0.0927, 0.1583, 0.731], ["Zr", 0.5007, 0.9304, 0.697], ["O", 0.8204, 0.2887, 0.6922], ["N", 0.4015, 0.4668, 0.7059], ["O", 0.5322, 0.3564, 0.7562], ["O", 0.4866, 0.0198, 0.9625], ["O", 0.6586, 0.1848, 0.9118], ["N", 0.7086, 0.0481, 0.8576], ["Zr", 0.806, 0.521, 0.6774], ["Zr", 0.1853, 0.3198, 0.8942], ["O", 0.8272, 0.7966, 0.7972], ["O", 0.8743, 0.1763, 0.6467], ["O", 0.3956, 0.4201, 0.8684], ["O", 0.6583, 0.8218, 0.9587], ["O", 0.7016, 0.3503, 0.6471], ["Zr", 0.9027, 0.0533, 0.9273], ["Zr", 0.5205, 0.6705, 0.9331], ["O", 0.4658, 0.7863, 0.757], ["O", 0.9809, 0.1581, 0.7009], ["O", 0.9953, 0.6576, 0.6951], ["O", 0.2105, 0.1432, 0.7029], ["Al", 0.6175, 0.2783, 0.7344], ["N", 0.3798, 0.0312, 0.7831], ["Zr", 0.2491, 0.1055, 0.7821], ["O", 0.9672, 0.2501, 0.906], ["Al", 0.8091, 0.3558, 0.7873], ["O", 0.7636, 0.0056, 0.7639], ["O", 0.4575, 0.8595, 0.8091], ["O", 0.1514, 0.5228, 0.7003], ["Al", 0.2797, 0.6327, 0.8906], ["O", 0.1774, 0.5678, 0.7548], ["O", 0.9517, 0.6033, 0.8408], ["Al", 0.1483, 0.0216, 0.9424], ["Zr", 0.1024, 0.5468, 0.8361], ["O", 0.3109, 0.5116, 0.915], ["O", 0.8193, 0.4854, 0.9157], ["O", 0.8669, 0.846, 0.8531], ["Al", 0.6481, 0.2213, 0.6738], ["O", 0.7007, 0.17, 0.7979], ["N", 0.5338, 0.0422, 0.6593], ["O", 0.7486, 0.8801, 0.8993], ["O", 0.0348, 0.0162, 0.7562], ["Al", 0.3133, 0.3708, 0.8344], ["Zr", 0.0607, 0.007, 0.8476], ["Zr", 0.8601, 0.3204, 0.9306], ["O", 0.9496, 0.0772, 0.8125], ["Al", 0.4096, 0.4014, 0.742], ["O", 0.3596, 0.0023, 0.9123], ["Zr", 0.8102, 0.153, 0.7306], ["Zr", 0.8496, 0.013, 0.6686], ["N", 0.0123, 0.9831, 0.653], ["Zr", 0.9906, 0.6688, 0.93], ["O", 0.7789, 0.6331, 0.6478], ["O", 0.2687, 0.7352, 0.8574], ["O", 0.5731, 0.5806, 0.8054], ["O", 0.82, 0.6325, 0.9598], ["N", 0.1901, 0.72, 0.9098]]}, "definitions": "The barrier for holes is the channel's valence edge less the insulator's, and that for electrons is the insulator's conduction edge less the channel's. By our own rule, the glass's valence edge passes over one filled level for every 20 anions, which in oxides usually puts it 0.2 to 0.7 eV under the highest, and with nitrogen can put it further. Its conduction edge passes over up to as many empty levels that are spread over fewer than ten atoms.", "run_times": ["r²SCAN and HSE06 on the channel's crystal (4 atoms): 11 s on 16 vCPUs (Intel Xeon).", "melt, quench and vibrations of the glass with PET-MAD, 6 runs (111 atoms): 1,572 to 2,628 s each on 4 vCPUs (AMD EPYC).", "r²SCAN relaxation of the glass in the DFT code, 6 runs (111 atoms): 192 to 548 s each on 16 vCPUs (Intel Xeon).", "levels of the glass in the DFT code, once with HSE06 and twice with dielectric-dependent PBE0, 6 runs (111 atoms): 330 to 561 s each on 16 vCPUs (Intel Xeon).", "melt and quench of the insulator on the channel with PET-MAD, 10 runs (295 atoms): 1,022 to 1,912 s each on 16 vCPUs (AMD EPYC).", "r²SCAN relaxation of the stack in the DFT code, 10 runs (385 atoms): 374 to 1,370 s each on 16 vCPUs (AMD EPYC, Intel Xeon)."]}